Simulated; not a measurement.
{"step": "RuCp2* + O* → Ru(cyclo[CCHCHCHCH])(Cp)* + OH*", "abbreviations": {"Cp": "cyclopentadienyl, C5H5"}, "face": "Ru(0001)", "about": "Part of a network of reactions for the thermal atomic layer deposition of Ru on itself. The slab was cut from the crystal at rev-vdW-DF2's lattice (a = 2.711, c = 4.276 Å), and is 6.4 Å thick, with its lowest 50% of atoms held. In rev-vdW-DF2's tests of this slab with Cl, CO and an adatom, a finer k-mesh than the energies' moved an energy of adsorption by up to 0.01 eV (0.5%), a wider cell (where the site was the same) by 0.01 eV (0.6%), and more held layers by 0.07 eV (3.3%), where the percentages are of those energies' mean size.", "method": "Plane-wave PAW DFT in our DFT code. rev-vdW-DF2 made the structures and vibrations, from starts that learned potentials proposed, and r²SCAN+rVV10, optB88-vdW and RPBE are single points on those structures. optB88-vdW is close kin to rev-vdW-DF2, so their agreement shows little, and RPBE has no dispersion, so it binds large fragments too weakly. A star marks what is adsorbed. Each fragment is alone in its cell on a clean face, where a film that grows is crowded and rough. Energies are electronic, with no zero-point energy unless they say so. The slab is Ru100, with its lowest 50 atoms held, in a cell of 1.59 nm² by 27.5 Å, with a dipole correction. Its k-mesh is 2×2 shifted for structures and 3×3 shifted for energies, which are extrapolated from a Gaussian smearing of 0.2 eV. Each energy had a search for lower electronic states. rev-vdW-DF2's also tested for a magnet, and the other methods have spin only where it found one. Wavenumbers are with the slab held still, so by the reduced mass the stretch of a bond to one of its atoms is too low, by up to about half where that atom is much the lighter. Reactants and products are each at their lowest found, and apart, from runs that aren't among those timed here. For a metal complex that any cycle doses, a whole silane, H2, O2, O3 and N2O, that is only among the forms in which it lands from the gas. Atoms count as bonded within 1.22 times the sum of their covalent radii plus 0.1 Å, and hollows of different stacking aren't told apart.", "search": "The learned potential PET-MAD began 18 scans and 40 guesses with the bonds half made, and refined the lowest, which it also tried at 24 other places. Another learned potential climbed from 32 copies of the lowest tops. DFT tried 4 of the lowest paths, and a lower one may exist. Moves between sites and conformers are taken to be faster than the step. One calculator jumped between all these structures, which is the likely cause of any warning on its trajectory's energy.", "known_errors": ["Against 15 barriers of small molecules on Ru, Rh, Ir and NiAl, derived from measurements (three are those of functionals that match molecular beams, one of them RPBE), the mean absolute error was 0.41 eV (46% of the mean size) in rev-vdW-DF2, 0.50 (55%) in r²SCAN+rVV10, 0.35 (39%) in optB88-vdW and 0.16 (18%) in RPBE. On average rev-vdW-DF2 put the 7 from the gas 0.56 eV (77%) too low, the 5 splittings on the surface 0.29 eV (31%) too low and the 3 recombinations 0.28 eV (22%) too high. In rev-vdW-DF2, 29 differences between them of over 0.2 eV (0.87 on average) were 58% off, and 86% had the right sign. So rev-vdW-DF2 missed our pass mark (0.2 eV and 25%, with differences under 50% off and 85% right in sign). RPBE met it. Trends between faces are barely tested. No measured case had a halogen, a precursor or a large ligand, or was on Mo or a silicide.", "In all 26 whole reactions that were checked against tabulated enthalpies (of metal halides, carbonyls and RuO₄), all four methods put the way from the gaseous precursor to the film too far uphill, by a mean 1.6 to 1.9 eV a molecule (47% to 57% of the mean size). Their spread doesn't show this error, and how it's shared among the steps is unknown.", "A random 162 steps were searched again on PET-MAD alone, about three times as hard and from another seed. In rev-vdW-DF2 its top was over 0.1 eV lower (about 14% of a typical barrier) in 24, and that much higher in 11. Only 10 of the lower ones were converged saddles that lead to the products, and those were at most 0.5 eV lower.", "As a test of the program alone, VASP made r²SCAN+rVV10 single points on the same structures for 1099 steps of smaller fragments without spin. Its barriers differed from our DFT code's by a mean 0.004 eV (0.6% of their mean size), and by at most 0.03."], "outcome": "The top is a saddle that was converged on DFT's forces, with a negative curvature along its mode. DFT relaxations from its two sides gave the structures before and after it. Those could stop at 0.05 eV/Å, so either may be a shelf and no true minimum.", "top_above_the_reactants_eV": {"rev-vdW-DF2": 0.83, "r²SCAN+rVV10": 0.93, "optB88-vdW": 0.83, "RPBE": 0.81, "range": "0.12 eV, 14% of their mean size (0.10 eV without RPBE)"}, "reaction_energy_eV": {"rev-vdW-DF2": -1.73, "r²SCAN+rVV10": -1.76, "optB88-vdW": -1.68, "RPBE": -1.06, "range": "0.70 eV, 45% of their mean size (0.08 eV without RPBE)", "signs": "agree"}, "rates": {"about": "By transition-state theory, at kT/h over the highest in free energy of the top and the two sides, with no tunnelling, diffusion or count of equivalent paths. Where two fragments meet, a constant is per site, and is to be multiplied by both coverages. The adsorbate's atoms vibrate harmonically on a rigid slab, with imaginary modes and those under 50 cm⁻¹ raised to that, which understates the entropy of what is loosely bound.", "°C": [200, 300, 400], "forward": {"rev-vdW-DF2_zero_point_change_to_the_top_eV": -0.1, "rev-vdW-DF2_prefactor_over_the_top_at_300_°C_per_s": "2.1e+12", "log10_rate_constant_per_s": {"rev-vdW-DF2": [4.5, 5.9, 6.9], "r²SCAN+rVV10": [3.4, 5.0, 6.1], "optB88-vdW": [4.6, 5.9, 6.9], "RPBE": [4.8, 6.1, 7.1], "range": [1.4, 1.1, 1.0], "range_without_RPBE": [1.2, 0.9, 0.8]}}, "backward": {"rev-vdW-DF2_zero_point_change_to_the_top_eV": -0.06, "rev-vdW-DF2_prefactor_over_the_top_at_300_°C_per_s": "4.2e+12", "log10_rate_constant_per_s": {"rev-vdW-DF2": [-14.0, -9.4, -6.1], "r²SCAN+rVV10": [-15.4, -10.5, -7.1], "optB88-vdW": [-13.4, -8.9, -5.7], "RPBE": [-6.6, -3.3, -0.9], "range": [8.8, 7.2, 6.2], "range_without_RPBE": [2.0, 1.6, 1.4]}}}, "in_rev-vdW-DF2": {"apart": {"RuCp2*": "C to 1 Ru (×3)", "O*": "O to 3 Ru", "Ru(cyclo[CCHCHCHCH])(Cp)*": "Ru to 3 Ru; C to 1 Ru (×5)", "OH*": "O to 3 Ru"}, "along_the_path": {"before": {"eV_against_the_top_on_the_structures_mesh": -0.77, "parting_C18–H19_Å": 1.09, "forming_H19–O22_Å": 3.24, "bonded": "C to 1 Ru (×3); O to 3 Ru"}, "top": {"eV_against_the_top_on_the_structures_mesh": 0.0, "parting_C18–H19_Å": 1.68, "forming_H19–O22_Å": 1.97, "bonded": "C to 3 Ru; O to 3 Ru"}, "after": {"eV_against_the_top_on_the_structures_mesh": -0.57, "parting_C18–H19_Å": 2.62, "forming_H19–O22_Å": 1.0, "bonded": "C to 1 Ru (×2); C to 3 Ru; O to 3 Ru"}}, "at_the_top": {"bonds_to_the_slab_Å": {"C18–Ru(s)": [2.11, 2.48, 2.48], "O22–Ru(s)": [1.99, 1.99, 2.07]}, "own_bonds_Å": {"Ru1–C2": 2.2, "Ru1–C4": 2.22, "C2–C4": 1.43, "Ru1–C6": 2.22, "C4–C6": 1.43, "Ru1–C8": 2.23, "C6–C8": 1.43, "Ru1–C10": 2.2, "C2–C10": 1.44, "C8–C10": 1.43, "Ru1–C12": 2.21, "Ru1–C14": 2.21, "C12–C14": 1.43, "Ru1–C16": 2.19, "C14–C16": 1.43, "Ru1–C18": 2.25, "C16–C18": 1.49, "Ru1–H19": 1.64, "Ru1–C20": 2.19, "C12–C20": 1.43, "C18–C20": 1.49}, "bader_charge_e": -0.68, "bader_charges_e": {"Ru1": 0.66, "C2": -0.09, "C4": -0.09, "C6": -0.11, "C8": -0.09, "C10": -0.08, "C12": -0.09, "C14": -0.09, "C16": -0.18, "C18": -0.29, "C20": -0.18, "O22": -0.9}, "work_function_eV": {"clean": 5.29, "with_it": 3.6}, "d_band_centre_of_the_bonded_atoms_when_clean_eV": -1.46, "largest_move_of_a_slab_atom_Å": 0.13, "wavenumbers_cm-1": "371i 27 28 36 55 65 126 159 196 207 332 361 377 381 384 386 405 442 483 524 561 570 584 595 773 779 793 797 809 821 825 830 836 852 878 895 911 927 983 1000 1004 1039 1045 1046 1062 1064 1103 1233 1243 1303 1343 1349 1366 1376 1397 1413 1706 3074 3075 3135 3136 3138 3146 3147 3156 3162", "structure_Å": "Ru1 0.00 0.00 3.95; C2 0.77 -1.96 4.56; H3 1.46 -2.54 3.94; C4 1.13 -1.02 5.57; H5 2.14 -0.74 5.86; C6 -0.09 -0.49 6.11; H7 -0.15 0.28 6.88; C8 -1.20 -1.12 5.46; H9 -2.25 -0.93 5.65; C10 -0.67 -2.03 4.50; H11 -1.24 -2.65 3.82; C12 0.74 2.05 3.59; H13 1.39 2.60 4.27; C14 -0.69 2.07 3.59; H15 -1.32 2.63 4.27; C16 -1.15 1.22 2.54; H17 -2.20 0.95 2.38; C18 0.01 0.66 1.80; H19 -0.03 -0.85 2.55; C20 1.18 1.19 2.54; H21 2.22 0.89 2.38; O22 0.00 -2.33 1.25; Ru(s) 0.00 -0.60 0.11; Ru(s) -1.38 1.69 0.02; Ru(s) 1.38 1.69 0.02; Ru(s) -1.42 -3.06 0.07; Ru(s) 1.43 -3.07 0.07"}}, "notes": ["RuCp2* is taken as it lands from the gas, with no full bond from its Ru to the slab. A form with one may be much lower, and may be the one in which it lands on another face.", "Whatever has over nine atoms other than H is in a wider cell than the rest. Each energy is taken against its own cell's clean slab."], "doubts": ["Some of these results are doubtful; see the notes after them."], "notes_on_the_results": {"doubts": ["Ru(cyclo[CCHCHCHCH])(Cp)* has a ring that lies on the slab, and holds its Ru by only one carbon, so it's well on the way to splitting."]}, "run_times": ["a search for a fragment's poses with the learned potential PET-MAD (121 atoms): 428 s on 16 vCPUs (AMD EPYC).", "a search for a step's saddles with the learned potential PET-MAD (122 atoms): 1,750 s on 16 vCPUs (AMD EPYC).", "rev-vdW-DF2 search for a saddle and its ends in our DFT code, with the learned potential PET-MAD choosing the steps, 2 runs (122 atoms): 1,367 to 7,226 s each on 16 vCPUs (AMD EPYC).", "rev-vdW-DF2 relaxation of a slab in our DFT code (100 atoms): 82 s on 16 vCPUs (AMD EPYC).", "rev-vdW-DF2 single point on a slab in our DFT code, with a search for lower electronic states, 3 runs (100 to 122 atoms): 43 to 1,092 s each on 16 vCPUs (AMD EPYC).", "r²SCAN+rVV10 single point on a slab in our DFT code, with a search for lower electronic states, 2 runs (100 to 122 atoms): 330 to 370 s each on 16 vCPUs (AMD EPYC).", "optB88-vdW single point on a slab in our DFT code, with a search for lower electronic states, 2 runs (100 to 122 atoms): 94 to 123 s each on 16 vCPUs (AMD EPYC).", "RPBE single point on a slab in our DFT code, with a search for lower electronic states, 2 runs (100 to 122 atoms): 73 to 93 s each on 16 vCPUs (AMD EPYC).", "searches for saddles and their ends with a learned potential, and not DFT (122 atoms): 21 s on one shared H100.", "rev-vdW-DF2 force constants of an adsorbate by finite differences in our DFT code, 4 runs (122 atoms): 1,020 to 1,586 s each on 16 vCPUs (AMD EPYC)."]}